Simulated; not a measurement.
{"material": "amorphous SiO₂/largely crystalline HfO₂ with an oxide layer of 50% Al and 50% Bi", "family": "dipole layers between amorphous silica and largely crystalline hafnia", "design": {"dopant": "Bi", "codopant": "Al", "share": 50}, "added_cations_1e14_per_cm2": {"Al": 3.63, "Bi": 3.63}, "method": "Learned potentials made this structure. NEP89 quenched the two films, and PET-MAD relaxed them, and then, with every mass set to 25 u, melted the middle of the stack at 5000 K, held it at 3200 K for 4.5 ps, cooled it to 1400 K in 9 ps and then to 100 K, and relaxed it. r²SCAN at 500 eV (PAW, Γ point, dipole correction) then relaxed it for up to 12 steps, towards 0.12 eV/Å. Atoms tagged 0 stayed where the potentials put them, and those tagged 2 moved as one body. The undoped stacks' and crystalline oxides' values were calculated beforehand in the DFT code, with the same PAW files. A threshold shift is the vacuum step of a blank, which is the same stack with a layer of HfO₂, less this stack's.", "check_against_measurements": "This method missed its check: for six elements, differences between mean shifts were 0.32 V off, where 0.25 was allowed and predicting no change gives 0.44. That supports a large change's direction, and not its size. The other quantities are unchecked. Measured with Al alone, in other stacks: +40 mV for each 10¹⁴/cm² (Suarez-Segovia et al., IEEE Electron Device Letters), and +0.12 V for 0.56 nm of its oxide (Zheng et al., IEEE Transactions on Electron Devices, 2022). No measured shift was compared for Bi.", "limits": "There is no silicon channel, gate metal or fixed charge, and the layer was put at the interface by hand. The potentials have no explicit long-range electrostatics. PET-MAD's energies favour large dipoles more than r²SCAN's do, so it probably exaggerates differences between layers. The slab's free faces can set its gap. The melt's height is fixed by an assumed volume for each oxide, which the added thickness mostly repeats.", "note": "This is one small glass. Its step scatters from glass to glass by 0.6 to 1.2 V, depending on the layer, so only the mean of many is a prediction. A state's shares are as the DFT code divides it among the atoms, and another division would give other shares.", "zero_of_the_shifts": "The blank only adds HfO₂ to HfO₂, which should shift nothing, yet its vacuum step lies 0.26 ± 0.05 V from that of the stack with no layer, for an unknown cause. So the zero of these shifts is unsure by about that much, and those from the blank were mostly more negative than the measured ones.", "threshold_shift_of_all_cells_V": {"mean": -0.333, "standard_error": 0.073, "cells": 126, "mean_from_the_stack_with_no_layer": -0.07}, "r2SCAN": {"vacuum_step_hafnia_less_silica_eV": -0.913, "slab_gap_eV": 3.308, "highest_filled_state_shares": {"Si": 0.0, "O": 0.95, "Hf": 0.04, "Bi": 0.0, "Al": 0.0}, "lowest_empty_state_shares": {"Si": 0.01, "O": 0.44, "Hf": 0.04, "Bi": 0.51, "Al": 0.0}, "threshold_shift_V": -0.615, "largest_force_left_eV_per_angstrom": 0.169, "dopants": {"Al": {"effective_coordination_number": 4.37, "oxygen_bond_angstrom": 1.829, "share_of_its_oxygens_on_Si": 0.19, "share_of_its_oxygens_on_Hf": 0.75}, "Bi": {"effective_coordination_number": 3.42, "oxygen_bond_angstrom": 2.185, "share_of_its_oxygens_on_Si": 0.25, "share_of_its_oxygens_on_Hf": 0.67}}, "Si_O_Si_bridges": 44, "oxygens_on_one_Si": 8, "O_O_bonds": 0}, "structure_from_the_learned_potentials": {"cell_angstrom": [10.5, 10.5, 29.0], "elements": "Si O O O O O O O O O Si O Si O O Si Si Si O O O O Si O O O O O Si O O Si O O O Si Si O O O O O O O O Si O Si O O Si Si Si O Si Si Si Si O O Si O O Si O O O Si O O Si O O O Hf Hf Hf O O Hf Hf O O O O Hf O O O Hf O O Hf O O O Hf O O Hf Hf Hf O Hf O O O O Hf O Hf O O O Hf Hf O O O O Hf O Hf O Hf O O O O Hf O O O O O O O Hf O O O O Hf Hf O Bi Al Bi Bi O O Al O O Al O O O O O Bi O Al O", "tags": "10111111100010110000100100100100111111000100100010111111100011001100011121121111111122221112121212122121122122222111212221212212122211211121122211111111111111111111", "positions_angstrom": [[6.843, 4.209, 11.603], [1.604, 3.578, 8.627], [9.048, 1.644, 9.561], [0.275, 2.999, 10.907], [7.31, 5.642, 12.139], [8.11, 9.752, 9.916], [6.942, 0.227, 12.139], [5.985, 4.516, 10.223], [5.575, 9.205, 10.439], [5.848, 6.997, 8.99], [1.526, 3.075, 7.094], [8.261, 9.441, 5.363], [9.363, 2.234, 11.018], [1.726, 1.472, 7.029], [10.243, 5.156, 9.588], [9.958, 6.639, 10.176], [8.939, 3.014, 6.009], [4.393, 4.19, 7.036], [9.164, 0.213, 7.486], [5.529, 4.785, 5.978], [3.85, 0.58, 10.721], [5.599, 0.946, 6.192], [9.341, 0.075, 5.869], [10.104, 6.766, 11.764], [7.541, 5.536, 7.548], [2.897, 3.779, 6.431], [3.844, 2.187, 12.854], [0.413, 10.182, 5.607], [8.28, 0.438, 8.807], [3.627, 4.813, 12.951], [4.138, 5.215, 8.269], [7.196, 8.347, 5.995], [2.27, 7.029, 12.582], [7.474, 8.217, 11.999], [0.674, 9.941, 10.481], [0.486, 10.463, 12.012], [1.408, 8.95, 9.401], [0.764, 10.034, 16.062], [1.435, 9.415, 7.847], [3.192, 10.084, 5.958], [8.231, 4.339, 5.306], [9.74, 1.02, 12.074], [5.116, 2.912, 7.732], [6.744, 0.899, 8.522], [8.437, 6.903, 9.69], [7.1, 5.345, 5.988], [7.702, 2.66, 7.033], [7.386, 6.855, 8.491], [2.964, 8.793, 9.856], [7.171, 6.848, 5.308], [0.93, 4.147, 9.983], [5.014, 5.704, 9.57], [3.486, 0.729, 12.309], [8.121, 3.204, 11.44], [4.245, 9.802, 9.769], [6.944, 7.001, 12.936], [7.022, 9.475, 11.106], [1.708, 10.411, 6.59], [7.702, 8.119, 7.525], [9.097, 1.572, 5.218], [4.472, 3.539, 13.464], [4.5, 3.529, 15.085], [4.488, 10.1, 8.188], [6.295, 1.896, 7.33], [0.564, 7.585, 9.441], [1.892, 0.567, 12.51], [5.653, 8.899, 6.013], [4.717, 10.113, 6.578], [10.487, 3.394, 6.52], [1.985, 4.902, 10.922], [2.989, 5.78, 11.825], [4.111, 6.27, 10.768], [4.644, 5.953, 23.782], [1.168, 5.958, 20.092], [7.583, 7.97, 16.025], [6.083, 9.456, 22.256], [2.88, 3.607, 16.398], [1.068, 2.47, 20.141], [1.265, 7.817, 17.974], [7.656, 0.608, 19.597], [2.435, 7.662, 19.64], [9.421, 8.387, 16.757], [6.392, 2.373, 20.168], [6.117, 0.702, 18.171], [2.203, 5.955, 23.731], [0.833, 2.455, 22.25], [9.895, 9.455, 23.782], [4.968, 0.706, 21.964], [7.434, 6.127, 16.862], [5.103, 2.5, 18.61], [3.641, 9.692, 19.426], [10.217, 7.705, 21.968], [10.321, 2.445, 18.463], [4.97, 7.704, 21.969], [3.583, 5.955, 20.129], [10.219, 4.206, 21.966], [2.524, 0.841, 19.716], [2.203, 2.455, 23.724], [6.715, 8.353, 17.875], [8.749, 4.203, 23.359], [6.086, 2.455, 22.26], [7.871, 4.314, 19.619], [9.895, 5.954, 23.782], [7.637, 7.72, 19.638], [6.427, 9.465, 20.176], [4.969, 4.204, 21.968], [2.244, 0.702, 21.768], [8.455, 9.632, 14.787], [0.834, 5.956, 22.256], [2.203, 9.458, 23.729], [3.497, 4.202, 23.356], [7.454, 2.457, 23.738], [7.497, 4.2, 21.775], [4.086, 4.402, 18.169], [2.403, 4.305, 19.72], [10.472, 9.551, 18.149], [7.496, 0.71, 21.775], [9.17, 0.77, 18.088], [7.496, 7.704, 21.774], [4.644, 9.454, 23.78], [3.497, 0.703, 23.354], [1.241, 0.765, 18.131], [6.083, 5.953, 22.258], [6.254, 5.911, 19.905], [3.498, 7.703, 23.358], [7.453, 9.458, 23.729], [8.934, 9.24, 19.51], [2.247, 4.206, 21.77], [1.14, 9.456, 20.043], [8.748, 7.704, 23.358], [9.897, 2.453, 23.779], [10.217, 0.704, 21.964], [2.203, 5.401, 15.882], [3.666, 2.52, 20.064], [4.644, 2.452, 23.782], [3.544, 1.678, 17.638], [4.192, 7.472, 18.241], [4.914, 9.423, 17.886], [7.454, 5.956, 23.731], [8.897, 2.559, 19.879], [8.772, 6.055, 19.6], [2.246, 7.704, 21.774], [0.834, 9.455, 22.254], [8.749, 0.704, 23.359], [0.207, 9.246, 13.098], [0.48, 6.262, 16.638], [2.209, 0.584, 16.499], [6.769, 0.283, 14.194], [7.634, 4.241, 16.228], [5.364, 7.207, 13.25], [6.616, 3.769, 18.001], [0.606, 7.452, 12.976], [0.314, 7.43, 14.737], [3.553, 9.855, 16.47], [10.187, 9.144, 15.016], [1.91, 2.106, 15.662], [1.43, 3.794, 17.99], [9.184, 3.93, 17.652], [7.751, 6.926, 14.327], [5.89, 9.063, 15.371], [4.011, 8.359, 14.387], [4.306, 10.151, 13.256], [4.798, 5.937, 18.884], [5.974, 3.558, 12.82]]}, "structure_after_r2SCAN": {"cell_angstrom": [10.5, 10.5, 29.0], "elements": "Si O O O O O O O O O Si O Si O O Si Si Si O O O O Si O O O O O Si O O Si O O O Si Si O O O O O O O O Si O Si O O Si Si Si O Si Si Si Si O O Si O O Si O O O Si O O Si O O O Hf Hf Hf O O Hf Hf O O O O Hf O O O Hf O O Hf O O O Hf O O Hf Hf Hf O Hf O O O O Hf O Hf O O O Hf Hf O O O O Hf O Hf O Hf O O O O Hf O O O O O O O Hf O O O O Hf Hf O Bi Al Bi Bi O O Al O O Al O O O O O Bi O Al O", "tags": "10111111100010110000100100100100111111000100100010111111100011001100011121121111111122221112121212122121122122222111212221212212122211211121122211111111111111111111", "positions_angstrom": [[6.86, 4.288, 11.5], [1.604, 3.578, 8.627], [9.025, 1.675, 9.535], [0.27, 3.082, 10.864], [7.247, 5.736, 12.054], [8.12, 9.725, 9.876], [6.909, 0.396, 11.91], [5.997, 4.527, 10.132], [5.542, 9.204, 10.418], [5.848, 6.997, 8.99], [1.526, 3.075, 7.094], [8.261, 9.441, 5.363], [9.36, 2.319, 10.959], [1.726, 1.472, 7.029], [10.255, 5.22, 9.476], [9.937, 6.656, 10.157], [8.939, 3.014, 6.009], [4.393, 4.19, 7.036], [9.164, 0.213, 7.486], [5.529, 4.785, 5.978], [3.824, 0.674, 10.589], [5.599, 0.946, 6.192], [9.341, 0.075, 5.869], [10.063, 6.686, 11.747], [7.541, 5.536, 7.548], [2.897, 3.779, 6.431], [3.891, 2.231, 12.751], [0.413, 10.182, 5.607], [8.28, 0.438, 8.807], [3.574, 4.843, 12.867], [4.138, 5.215, 8.269], [7.196, 8.347, 5.995], [2.246, 7.123, 12.476], [7.424, 8.319, 12.017], [0.664, 10.138, 10.335], [0.467, 10.59, 11.88], [1.392, 9.019, 9.4], [0.554, 10.392, 15.58], [1.435, 9.415, 7.847], [3.192, 10.084, 5.958], [8.231, 4.339, 5.306], [9.725, 1.134, 12.033], [5.116, 2.912, 7.732], [6.744, 0.899, 8.522], [8.413, 6.912, 9.701], [7.1, 5.345, 5.988], [7.702, 2.66, 7.033], [7.386, 6.855, 8.491], [2.932, 8.832, 9.893], [7.171, 6.848, 5.308], [0.921, 4.213, 9.931], [5.011, 5.72, 9.545], [3.464, 0.802, 12.172], [8.161, 3.332, 11.369], [4.223, 9.824, 9.752], [6.906, 7.065, 12.901], [6.992, 9.527, 11.046], [1.708, 10.411, 6.59], [7.702, 8.119, 7.525], [9.097, 1.572, 5.218], [4.495, 3.603, 13.318], [4.609, 3.685, 14.928], [4.488, 10.1, 8.188], [6.295, 1.896, 7.33], [0.527, 7.677, 9.517], [1.872, 0.671, 12.412], [5.653, 8.899, 6.013], [4.717, 10.113, 6.578], [10.487, 3.394, 6.52], [1.97, 4.996, 10.841], [2.963, 5.856, 11.762], [4.142, 6.302, 10.756], [4.58, 6.461, 23.208], [1.154, 6.441, 19.527], [7.378, 8.284, 15.746], [6.019, 9.964, 21.682], [2.76, 4.036, 15.925], [0.963, 2.92, 19.552], [1.228, 8.325, 17.474], [7.554, 1.107, 19.043], [2.476, 8.18, 19.05], [9.238, 8.65, 16.456], [6.294, 2.824, 19.617], [6.05, 1.185, 17.57], [2.138, 6.463, 23.157], [0.769, 2.964, 21.676], [9.831, 9.963, 23.208], [4.904, 1.214, 21.39], [6.336, 6.516, 16.503], [4.999, 2.948, 18.078], [3.53, 10.131, 18.893], [10.153, 8.214, 21.394], [10.176, 2.943, 17.868], [4.905, 8.212, 21.395], [3.623, 6.476, 19.294], [10.154, 4.714, 21.392], [2.403, 1.362, 19.115], [2.138, 2.964, 23.15], [6.651, 8.862, 17.499], [8.685, 4.712, 22.785], [6.022, 2.963, 21.687], [7.774, 4.84, 19.064], [9.831, 6.463, 23.208], [7.613, 8.226, 19.162], [6.327, 10.007, 19.634], [4.904, 4.712, 21.394], [2.18, 1.211, 21.195], [8.252, 9.798, 14.456], [0.77, 6.464, 21.682], [2.139, 9.967, 23.155], [3.432, 4.711, 22.782], [7.39, 2.966, 23.164], [7.432, 4.709, 21.201], [4.042, 4.805, 17.536], [2.426, 4.839, 19.165], [10.372, 10.004, 17.704], [7.432, 1.218, 21.201], [9.044, 1.249, 17.538], [7.431, 8.213, 21.2], [4.58, 9.962, 23.206], [3.432, 1.211, 22.78], [1.079, 1.236, 17.55], [6.019, 6.462, 21.684], [6.209, 6.422, 19.364], [3.434, 8.212, 22.784], [7.389, 9.966, 23.155], [8.858, 9.788, 19.075], [2.182, 4.715, 21.196], [1.05, 9.991, 19.49], [8.684, 8.212, 22.784], [9.833, 2.962, 23.205], [10.153, 1.212, 21.39], [2.112, 5.814, 15.406], [3.584, 3.034, 19.538], [4.58, 2.96, 23.209], [3.404, 2.004, 17.235], [4.143, 8.005, 17.483], [4.81, 9.958, 17.345], [7.39, 6.464, 23.157], [8.815, 3.111, 19.295], [8.718, 6.567, 18.86], [2.182, 8.213, 21.2], [0.769, 9.963, 21.68], [8.685, 1.213, 22.785], [0.132, 9.317, 12.844], [0.398, 6.558, 16.439], [2.007, 0.971, 15.941], [6.621, 0.568, 13.935], [7.235, 4.779, 15.66], [5.37, 7.258, 13.354], [6.564, 4.163, 17.538], [0.57, 7.527, 12.846], [0.162, 7.629, 14.544], [3.382, 10.293, 15.899], [10.001, 9.324, 14.704], [1.818, 2.525, 15.144], [1.352, 4.273, 17.472], [9.048, 4.444, 16.935], [7.788, 6.909, 14.284], [5.739, 9.413, 15.16], [3.876, 8.521, 14.326], [4.294, 10.189, 13.028], [4.946, 6.444, 17.983], [5.995, 3.606, 12.694]]}, "run_times": ["melt and quench of 2 cells with the learned potential PET-MAD, 64 runs (164 atoms): 3,528 to 5,524 s each on 4 vCPUs (AMD EPYC).", "r²SCAN relaxation, 128 runs (164 atoms): 132 to 892 s each on 16 vCPUs (AMD EPYC, Intel Xeon).", "HSE06 single point, 4 runs (164 atoms): 434 to 742 s each on 16 vCPUs (AMD EPYC, Intel Xeon)."]}